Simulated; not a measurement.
{"material": "amorphous Ge₄₉Te₃₃Se₁₈", "family": "infrared chalcogenide glasses", "design": {"base": "Ge", "second": "Te", "second_percent": 33, "third": "Se", "third_percent": 18, "fourth": null, "fourth_percent": 0}, "nominal_atomic_percent": {"Ge": 49.0, "Se": 18.0, "Te": 33.0}, "method": "One cell of this glass, which learned potentials quenched from the melt and DFT then relaxed. One cell's values scatter about the glass's. The melts were cooled under a load, which was chosen to bring six trial glasses near their measured densities. So fast a quench leaves more disorder than a real glass has, and the composition may really crystallise or unmix. VASP then calculated the cells in r²SCAN+rVV10 at one k-point, without spin. A cell counts as relaxed if no force is over 0.15 eV/Å. A learned potential proposes how the ions follow a strain or a field, and directions in which it slides are pinned. That can leave one cell's modulus a fifth too high. The moduli are Voigt's averages, an upper bound. Neighbours are counted within 0.4 Å of the sum of their covalent radii but not across four-membered rings, and their means are over the atoms. The mean bond length averages each kind of bond's median. The formation energy is from the elements' crystals and molecules, whose runs had their own cutoff and k-meshes, with no correction. The electrons' responses are plain r²SCAN's. The spectrum is of independent electrons on a finer mesh, with the empty bands raised by HSE06's shift. Tauc's line is fitted where α is 100,000 to 400,000 per cm. The index is at 1550 nm, from that spectrum alone. The index leaves out the defects' absorption, below the Tauc gap or under 0.25 eV in r²SCAN. A nearly gapless cell's index can be a fifth from the others'.", "check_against_measurements": {"summary": "Against measurements on chalcogenide films and glasses, this method's mean error, and its root-mean-square error in a change, were: density 3% low and 4% (32 cases, and 1 with no value); Young's modulus 14% low and 20% (32 cases); index 7% high and 11% (18 cases); dielectric constant κ 4% high and 24% (8 cases, and 2 with no value); Tauc gap 22% low and 29% (27 cases). Over amorphous materials of all sorts, they were 1% high and 2% for 50 bond lengths, and 1% high and 13% for 53 coordination numbers. Between like materials the Tauc gap did no better than predicting no change. There were too few cases to judge dielectric constant κ. No formation energy or thermal conductivity was compared.", "properties": {"density": {"bar": "met", "least_change_taken_as_resolved": "10%"}, "Young's modulus": {"bar": "missed, with an error in a change of 20%, against a bar of 13% and 44% for predicting no change", "least_change_taken_as_resolved": "22%"}, "refractive index": {"bar": "missed, with an error in a change of 11%, against a bar of 3.5% and 22% for predicting no change", "least_change_taken_as_resolved": "13%"}, "mean bond length": {"bar": "missed, with an error in a change of 2.7% among films, against a bar of 2% and 22% for predicting no change", "least_change_taken_as_resolved": "4%"}, "mean coordination number": {"bar": "missed, with an error in a change of 13% (15% among films), against a bar of 10% and 69% for predicting no change", "least_change_taken_as_resolved": "17%"}}, "failed": {"Tauc gap, between like materials": "an error in a change of 29%, against a bar of 9% and 24% for predicting no change"}}, "doubts": ["Its gap in r²SCAN is under 0.25 eV on the spectrum's finer mesh, and defect levels often inflate such a cell's ε∞, which here is 15.8."], "atoms_in_the_cell": {"Ge": 49, "Se": 18, "Te": 33}, "density_g_per_cm3": 5.27, "youngs_modulus_gpa": 32.023, "mean_coordination": 2.98, "mean_bond_length_angstrom": 2.644, "formation_energy_ev_per_atom": -0.004, "static_dielectric_constant": 29.71, "refractive_index": 4.491, "tauc_gap_ev": 0.644, "bulk_modulus_gpa": 23.546, "shear_modulus_gpa": 12.575, "electronic_dielectric_constant": 15.81, "hse06_gap_between_levels_at_gamma_ev": 0.859, "failures": [], "structure_from_the_learned_potential": {"cubic_cell_side_angstrom": 14.258, "positions_angstrom": {"Ge": [[8.661, 7.136, 2.143], [9.414, 12.307, 0.919], [4.668, 11.833, 3.47], [12.576, 0.86, 5.382], [3.004, 1.165, 0.574], [3.197, 5.815, 13.441], [11.397, 10.036, 13.695], [5.852, 2.669, 13.085], [13.805, 4.468, 4.618], [9.653, 4.268, 9.545], [0.092, 5.166, 1.472], [4.798, 8.262, 11.772], [6.106, 5.047, 0.641], [7.728, 11.604, 5.727], [12.078, 0.598, 13.199], [6.345, 5.68, 4.445], [0.001, 4.562, 8.389], [7.785, 0.691, 10.669], [5.937, 9.206, 8.77], [12.188, 12.867, 11.665], [9.302, 1.622, 1.835], [2.022, 7.991, 8.454], [1.139, 10.753, 1.957], [0.541, 12.914, 4.929], [14.026, 0.326, 8.25], [11.091, 7.004, 0.922], [4.278, 0.325, 9.913], [2.251, 2.232, 4.564], [5.103, 12.696, 11.778], [8.272, 13.667, 2.748], [4.163, 3.541, 7.1], [8.418, 5.642, 6.007], [0.001, 9.528, 5.224], [5.592, 8.99, 6.291], [13.009, 11.004, 9.932], [0.069, 8.131, 13.261], [9.83, 10.619, 7.389], [6.825, 6.862, 9.166], [4.263, 2.856, 3.165], [3.787, 10.246, 5.162], [7.453, 10.673, 10.031], [5.142, 8.525, 1.959], [4.856, 5.62, 8.252], [12.191, 7.608, 8.53], [1.952, 0.447, 11.688], [9.906, 1.974, 10.563], [3.039, 1.628, 8.224], [11.516, 4.347, 3.677], [7.289, 13.0, 9.222]], "Se": [[6.281, 13.43, 4.292], [2.263, 4.294, 5.792], [11.452, 7.78, 12.842], [8.87, 13.115, 7.457], [9.713, 10.027, 9.779], [3.409, 2.616, 12.831], [5.521, 10.978, 1.454], [0.998, 2.215, 9.373], [13.496, 11.326, 3.467], [8.797, 3.685, 7.412], [6.781, 7.436, 0.248], [4.187, 6.996, 6.39], [8.587, 7.381, 7.625], [2.687, 0.466, 6.138], [5.303, 13.341, 8.041], [5.39, 1.512, 1.556], [10.498, 2.412, 12.788], [7.806, 4.749, 2.515]], "Te": [[6.985, 0.011, 13.074], [6.589, 10.288, 12.484], [1.828, 11.13, 6.66], [0.864, 12.712, 9.924], [12.078, 5.255, 10.055], [12.53, 3.3, 6.708], [3.813, 5.315, 2.183], [5.977, 2.454, 10.101], [11.415, 14.102, 1.436], [3.688, 9.918, 9.892], [10.483, 6.585, 4.593], [3.084, 12.939, 13.512], [0.554, 5.376, 13.039], [10.125, 2.195, 4.337], [8.054, 5.702, 11.137], [12.463, 11.159, 7.261], [14.028, 6.87, 6.661], [7.183, 8.573, 4.15], [9.789, 11.847, 12.52], [3.007, 8.566, 13.81], [0.141, 1.627, 13.491], [11.469, 0.267, 9.386], [9.905, 12.368, 4.346], [14.21, 8.51, 10.255], [13.692, 11.217, 13.56], [10.353, 10.032, 1.82], [14.203, 1.889, 3.349], [2.888, 5.819, 9.963], [11.726, 4.352, 1.009], [13.51, 7.75, 1.94], [5.938, 2.865, 5.255], [2.428, 13.113, 2.9], [2.317, 8.717, 3.642]]}}, "structure_relaxed_by_dft": {"cubic_cell_side_angstrom": 14.254, "positions_angstrom": {"Ge": [[8.576, 7.162, 2.197], [9.336, 12.348, 0.871], [4.668, 11.823, 3.504], [12.52, 0.937, 5.471], [3.096, 1.246, 0.597], [3.209, 5.768, 13.569], [11.427, 10.13, 13.615], [6.003, 2.811, 12.754], [13.838, 4.439, 4.432], [9.672, 4.342, 9.529], [14.208, 5.049, 1.43], [4.836, 8.187, 11.9], [6.004, 4.984, 0.723], [7.702, 11.595, 5.718], [12.046, 0.63, 13.096], [6.304, 5.74, 4.513], [0.183, 4.566, 8.26], [7.871, 0.638, 10.622], [5.918, 9.153, 8.78], [12.193, 12.93, 11.522], [9.186, 1.652, 1.812], [2.086, 7.983, 8.456], [1.173, 10.878, 1.915], [0.459, 12.908, 4.903], [14.06, 0.318, 8.21], [11.03, 7.142, 0.928], [4.218, 0.155, 9.897], [2.22, 2.144, 4.622], [5.31, 12.688, 11.84], [8.291, 13.698, 2.852], [4.186, 3.51, 7.132], [8.38, 5.629, 6.032], [14.156, 9.553, 5.251], [5.503, 8.936, 6.314], [13.1, 10.923, 9.989], [0.005, 8.089, 13.256], [9.87, 10.529, 7.373], [6.808, 6.822, 9.147], [4.224, 2.801, 3.246], [3.735, 10.233, 5.165], [7.521, 10.533, 10.036], [4.986, 8.494, 1.915], [4.845, 5.601, 8.238], [12.257, 7.614, 8.472], [1.987, 0.489, 11.753], [9.948, 2.033, 10.442], [3.035, 1.618, 8.251], [11.476, 4.379, 3.614], [7.254, 12.875, 9.267]], "Se": [[6.297, 13.434, 4.363], [2.223, 4.216, 5.883], [11.453, 7.84, 12.79], [8.86, 13.018, 7.483], [9.808, 9.947, 9.784], [3.524, 2.667, 12.837], [5.545, 10.957, 1.505], [0.967, 2.248, 9.375], [13.453, 11.41, 3.353], [8.718, 3.684, 7.441], [6.648, 7.358, 0.268], [4.07, 6.996, 6.395], [8.619, 7.363, 7.653], [2.673, 0.401, 6.198], [5.3, 13.26, 7.992], [5.416, 1.5, 1.691], [10.525, 2.467, 12.677], [7.742, 4.81, 2.613]], "Te": [[7.092, 0.184, 13.1], [6.704, 10.192, 12.515], [1.809, 11.14, 6.672], [0.915, 12.719, 9.966], [12.153, 5.255, 9.974], [12.537, 3.437, 6.631], [3.662, 5.273, 2.245], [5.946, 2.305, 9.951], [11.338, 14.196, 1.357], [3.729, 9.883, 10.0], [10.445, 6.583, 4.591], [3.224, 12.969, 13.522], [0.571, 5.32, 13.032], [10.094, 2.22, 4.307], [7.975, 5.675, 11.162], [12.49, 11.222, 7.299], [14.133, 6.974, 6.615], [7.157, 8.573, 4.208], [9.792, 11.919, 12.454], [2.943, 8.579, 13.839], [0.126, 1.601, 13.536], [11.469, 0.258, 9.254], [9.93, 12.382, 4.385], [0.005, 8.396, 10.296], [13.758, 11.222, 13.444], [10.422, 10.1, 1.77], [14.169, 1.829, 3.368], [2.916, 5.813, 9.994], [11.518, 4.426, 0.947], [13.523, 7.684, 1.949], [5.933, 2.817, 5.281], [2.489, 13.188, 2.982], [2.24, 8.746, 3.629]]}}, "run_times": ["melt and quench on a learned NEP in LAMMPS, and an anneal on PET-MAD-S 1.6, 6 runs (100 atoms): 792 to 1,772 s each on 4 vCPUs (AMD EPYC, Intel Xeon).", "r²SCAN+rVV10 relaxation in VASP, 5 runs (100 atoms): 545 to 839 s each on 16 vCPUs (AMD EPYC, Intel Xeon).", "r²SCAN response to a field in VASP, with no result: 128 s on 16 vCPUs (AMD EPYC).", "r²SCAN+rVV10 elastic constants in VASP, with no result: 307 s on 16 vCPUs (AMD EPYC).", "HSE06 levels in VASP, 4 runs (100 atoms): 202 to 253 s each on 16 vCPUs (AMD EPYC, Intel Xeon).", "r²SCAN optical spectrum in VASP, 4 runs (100 atoms): 464 to 769 s each on 16 vCPUs (AMD EPYC, Intel Xeon).", "r²SCAN response to a field in VASP, 3 runs (100 atoms): 1,981 to 3,556 s each on 16 vCPUs (AMD EPYC, Intel Xeon).", "r²SCAN+rVV10 force constants in VASP, 3 runs (100 atoms): 561 to 768 s each on 16 vCPUs (AMD EPYC).", "r²SCAN+rVV10 elastic constants in VASP, 4 runs (100 atoms): 1,130 to 1,363 s each on 16 vCPUs (AMD EPYC)."]}